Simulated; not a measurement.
{"formula": "Te3Cl2", "space_group": "P2_1/c", "property": "electric field gradients and quadrupole couplings", "method": {"name": "r²SCAN+rVV10", "program": "dft", "known_error": "In our tests on 74 crystals, 83 quadrupole couplings of various elements lay typically 10% from the measured ones, and within 25% four times in five, though small ones can be far off."}, "notes": ["The gradients are for atoms at rest. Vzz is the tensor's principal value of largest size. A coupling is the size of eQVzz/h, for the isotope's tabulated quadrupole moment Q (Stone, IAEA, INDC(NDS)-0833, 2021). A site's number counts its element's sites in the structure's order.", "Spin–orbit coupling is left out, which can move the gradients at and beside Te. In our tests it moved some heavy elements' by next to nothing, and Bi's in Bi₂Se₃ by over half.", "The remaining notes are on the crystal's structure and ground state.", "The gap in r²SCAN+rVV10 is typically 20 to 30% too narrow, by our tests."], "structure": {"cell": {"a": 7.111, "b": 8.686, "c": 11.315, "beta": 117.98}, "sites": [["Te", "4e", 0.0096, 0.2462, 0.415], ["Te", "4e", 0.3005, 0.6595, 0.3547], ["Te", "4e", 0.3063, 0.1469, 0.8295], ["Cl", "4e", 0.2188, 0.5128, 0.6683], ["Cl", "4e", 0.2432, 0.0094, 0.4857]], "relaxed_in": "r²SCAN+rVV10", "starting_structure": "a measured one from the Crystallography Open Database"}, "values": {"sites": {"Te1": {"Vzz_1e21_V_per_m2": 60.7, "asymmetry": 0.58}, "Te2": {"Vzz_1e21_V_per_m2": -92.6, "asymmetry": 0.22}, "Te3": {"Vzz_1e21_V_per_m2": -67.7, "asymmetry": 0.48}, "Cl1": {"Vzz_1e21_V_per_m2": 16.6, "asymmetry": 0.12, "Vzz_axis": "towards a neighbouring Te", "isotope": "35Cl", "quadrupole_coupling_size_MHz": 32.8, "highest_NQR_line_MHz": 16.5}, "Cl2": {"Vzz_1e21_V_per_m2": 17.7, "asymmetry": 0.09, "Vzz_axis": "towards a neighbouring Te", "isotope": "35Cl", "quadrupole_coupling_size_MHz": 34.9, "highest_NQR_line_MHz": 17.5}}}, "ground_state": {"method": "r²SCAN+rVV10", "program": "dft", "energy_above_hull_meV_per_atom": 0, "magnetic_order": "none"}, "notes_on_the_results": {"notes": ["By Löwdin's projections, Cl1's p orbital along the axis of Vzz holds 1.62 electrons, and the two across it 1.93 each on average; Cl2's p orbital along the axis of Vzz holds 1.60 electrons, and the two across it 1.93 each on average. These counts move charge from anions to cations, so they compare only between sites with like neighbours, and to about 0.03 electron. In our tests such counts followed large changes of a gradient, but not always those of about 10%."]}, "run_times": {"this_property": ["r²SCAN+rVV10 single point with electric field gradients (20 atoms, 72 k-points): 19 s on 16 vCPUs (AMD EPYC).", "r²SCAN+rVV10 single point (20 atoms, 72 k-points): 27 s on 16 vCPUs (AMD EPYC).", "Together these used 12 vCPU-minutes."]}}